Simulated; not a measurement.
{"formula": "MoMn", "space_group": "R-3m", "property": "relaxed structure and formation energy", "method": {"name": "r²SCAN", "program": "dft", "known_error": "On magnetic metals in our tests, it missed measured formation enthalpies by 0.08 eV per atom and volumes by 2% on average. Its competing phases and elements may have used any of our builds. Put on one zero, their energies agreed within 0.13 meV per atom in nine of ten, but about one magnetic run in fifty ended in another state."}, "notes": ["A learned potential took the relaxation's first steps, and DFT finished it. No distortion of lower symmetry was looked for, except any that an order of spins or orbitals brings, so the crystal may be unstable against one.", "The hull is built from a list of measured and predicted phases of these elements, in the same method. Most of those were relaxed by a learned potential and then loosely by DFT, which in a few left the potential's cell as it was.", "In our tests the cohesive energies of 22 transition metals missed by 0.4 eV per atom on average, and a compound carries its elements' errors in proportion.", "The states at the Fermi level are averaged over about 0.1 eV.", "A label such as Mo1 counts that element's sites, in the structure's order.", "The formation energy is relative to bcc Mo and antiferromagnetic δ-Mn (lower in r²SCAN than its usual form).", "A non-collinear magnetic order, of which none was calculated, may be lower.", "r²SCAN can give a metal moments that are too large, or that the real one lacks, and can choose the wrong order."], "caution": "Some of these results are doubtful; see the notes after them.", "values": {"formation_energy_eV_per_atom": 0.114, "energy_above_hull_meV_per_atom": 114, "cohesive_energy_eV_per_atom": 4.32, "band_gap_eV": 0.0, "states_at_fermi_level_per_eV_per_atom": 0.78, "unenhanced_sommerfeld_coefficient_mJ_per_K2_per_mol_of_atoms": 1.83, "density_g_per_cm3": 8.92, "volume_Å3_per_atom": 14.04, "magnetic_order": "antiferromagnetic", "kind_of_order_is_decided_in_this_method": true, "net_moment_μB_per_formula_unit": 0.0, "dimensions_of_bonding": 3, "is_polar": false, "nearest_neighbours_Å": {"Mn–Mn": 2.37, "Mo–Mo": 2.48, "Mo–Mn": 2.51}, "neighbours": {"Mo1": "6 Mn at 2.51 Å and 6 Mo at 2.89 Å [icosahedron]", "Mo2 and Mo7": "6 Mn at 2.71 to 2.80 Å and 9 Mo at 2.84 to 3.12 Å", "Mo3": "4 Mo (1 at 2.59 and 3 at 3.02 Å) and 12 Mn (6 at 2.85, 3 at 2.87 and 3 at 2.88 Å)", "Mo4 and Mo5": "8 Mo (2 at 2.48 to 2.60 and 6 at 3.06 to 3.12 Å) and 6 Mn at 2.70 Å", "Mo6": "7 Mo (1 at 2.60, 3 at 2.89 and 3 at 3.05 Å) and 9 Mn (6 at 2.87 and 3 at 2.94 Å)", "Mn1": "6 Mn at 2.47 Å and 6 Mo at 2.88 Å [icosahedron]", "Mn2": "4 Mn (2 at 2.37 and 2 at 2.54 Å) and 8 Mo at 2.51 to 2.94 Å [icosahedron]", "Mn3": "5 Mn (2 at 2.38, 1 at 2.47 and 2 at 2.53 Å) and 7 Mo at 2.70 to 2.87 Å [icosahedron]"}, "lowest_mixture_of_other_formulas": [{"formula": "Mn", "share_of_atoms": 0.5}, {"formula": "Mo", "share_of_atoms": 0.5}], "energy_above_that_mixture_meV_per_atom": 114}, "structure": {"cell": {"a": 4.905, "c": 52.557}, "sites": [["Mo", "3a", 0, 0, 0], ["Mo", "6c", 0, 0, 0.0823], ["Mo", "6c", 0, 0, 0.1768], ["Mo", "6c", 0, 0, 0.226], ["Mo", "6c", 0, 0, 0.2731], ["Mo", "6c", 0, 0, 0.3227], ["Mo", "6c", 0, 0, 0.4187], ["Mn", "3b", 0, 0, 0.5], ["Mn", "18h", 0.161, 0.839, 0.6278], ["Mn", "18h", 0.1614, 0.8386, 0.1288]], "relaxed_in": "r²SCAN", "before_relaxation": {"source": "a guess, made by putting other elements into another crystal's structure, and relaxing or resizing it with learned potentials", "space_group": "R-3m", "cell": {"a": 4.833, "c": 52.642}, "sites": [["Mo", "3a", 0, 0, 0], ["Mo", "6c", 0, 0, 0.0841], ["Mo", "6c", 0, 0, 0.1748], ["Mo", "6c", 0, 0, 0.2258], ["Mo", "6c", 0, 0, 0.2727], ["Mo", "6c", 0, 0, 0.3249], ["Mo", "6c", 0, 0, 0.4181], ["Mn", "3b", 0, 0, 0.5], ["Mn", "18h", 0.1633, 0.8367, 0.6273], ["Mn", "18h", 0.1649, 0.8351, 0.1293]]}}, "notes_on_the_results": {"notes": ["Another structure of this formula, one built by analogy with a form of VMo, in space group Cmmm, lies 23 meV per atom below the crystal. That structure has a formation energy of 0.091 eV per atom and 14.8 Å³ per atom, and is listed with 2 atoms in its primitive cell. On its own mesh of k-points, that structure's gap is zero in r²SCAN.", "In its magnetic order, a distortion strains the crystal by up to 0.8% and shifts atoms by up to 0.05 Å, which is averaged out in the structure that is given."]}, "run_times": {"relaxation_and_ground_state": ["The learned potential PET-OMat, first guess at the structure, which DFT may not use (26 atoms): 12 s on 4 vCPUs (AMD EPYC).", "r²SCAN single point, 3 runs (26 atoms, spin-polarised): from 55 s (128 k-points, light settings) to 3.6 min (25 k-points) on 16 vCPUs (Intel Xeon), summing to 5.8 min.", "r²SCAN relaxation, 8 runs (spin-polarised): from 55 s (26 atoms, 128 k-points, 6 steps) to 8.8 min (52 atoms, 64 k-points, 9 steps) on 16 vCPUs (Intel Xeon), summing to 22 min.", "r²SCAN single point (26 atoms, 128 k-points, light settings): 34 s on 4 vCPUs (Intel Xeon).", "r²SCAN single point, 91 runs (spin-polarised): from 12 s to 3.4 min (both of those: 26 atoms, 128 k-points, light settings) on 16 vCPUs, summing to 2.1 h.", "r²SCAN single point with band energies (52 atoms, 120 k-points, bands at 110 k-points, spin-polarised): 6.2 min on 16 vCPUs (Intel Xeon).", "Together these used 42 vCPU-hours."]}}